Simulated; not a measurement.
{"series": "Capture at the (+2/+1) level of In_Zn in wurtzite ZnO, alone and with a neighbouring defect", "what_changes": "the neighbour", "about": "These values are gathered from the members' own records, and the series may have further members that aren't given here. A pair of members is compared in the methods that have both. The methods disagree on it if two put it in opposite orders, each by more than any stated margin, and it's otherwise too close to tell if one is within that margin. Signs are counted likewise. A percentage is null where the mean size is within the margin. Agreement between methods doesn't show that they're right.", "quantities": [{"quantity": "the level above the valence band, in eV", "methods_and_checks": ["DFT, in supercells of 120 to 224 sites, with the screened hybrid HSE06, r²SCAN with 1/ε∞ of exact exchange (DD-r²SCAN), the middle-range hybrid HISS and plain r²SCAN. Each has its own band edges and its own curves, along the line between the two charges' minima. A small v is a vacancy. HSE06's levels passed their lab check, missing 55 measured ones, mostly in Si, Ge and GaN, by 0.13 eV on average (10% of the gap), while HISS's and r²SCAN's failed it. HSE06's differences within a host missed by 0.14 eV, nearly their own mean size, its only three in oxides were about 0.4 eV too shallow, and no gate oxide or silicon nitride was checked."], "members": [{"member": "In_Zn–v_O", "note": "+2 is never the stable charge. Its own record has further notes. It's outside the gap in r²SCAN.", "HSE06": 0.52, "DD-r²SCAN": 1.05, "HISS": 1.09, "r²SCAN": -0.27}, {"member": "In_Zn–Sn_Zn", "note": "Its own record has further notes.", "HSE06": 1.95, "DD-r²SCAN": 2.41, "HISS": 2.53, "r²SCAN": 1.04}], "agreement": {"margin": 0.03, "all methods": {"on_each_member's_sign": {"agree": 1, "disagree": 1}, "on_each_pair's_order": {"agree": 1, "disagree": 0}}, "DD-r²SCAN against HSE06": {"on_each_member's_sign": {"agree": 2, "disagree": 0}, "on_each_pair's_order": {"agree": 1, "disagree": 0}, "mean_difference": 0.495, "mean_absolute_difference_as_percent_of_the_mean_size": 40.1, "mean_absolute_difference_in_changes_between_members_as_percent_of_their_mean_size": 4.9}, "HISS against HSE06": {"on_each_member's_sign": {"agree": 2, "disagree": 0}, "on_each_pair's_order": {"agree": 1, "disagree": 0}, "mean_difference": 0.575, "mean_absolute_difference_as_percent_of_the_mean_size": 46.6, "mean_absolute_difference_in_changes_between_members_as_percent_of_their_mean_size": 0.7}, "r²SCAN against HSE06": {"on_each_member's_sign": {"agree": 1, "disagree": 1}, "on_each_pair's_order": {"agree": 1, "disagree": 0}, "mean_difference": -0.85, "mean_absolute_difference_as_percent_of_the_mean_size": 68.8, "mean_absolute_difference_in_changes_between_members_as_percent_of_their_mean_size": 8.4}}}, {"quantity": "the mean of the two charges' relaxation energies, in eV", "methods_and_checks": ["DFT, in supercells of 120 to 224 sites, with the screened hybrid HSE06, r²SCAN with 1/ε∞ of exact exchange (DD-r²SCAN), the middle-range hybrid HISS and plain r²SCAN. Each has its own band edges and its own curves, along the line between the two charges' minima. A small v is a vacancy. These missed their lab check: 20 in HSE06, mostly in GaN, were too large by 0.17 eV on average (53% of their mean), as an offset and not a factor, though changes within a host were good to 28%."], "members": [{"member": "In_Zn–v_O", "note": "+2 is never the stable charge. Its own record has further notes. r²SCAN's rests on an extended curve.", "HSE06": 0.91, "DD-r²SCAN": 0.98, "HISS": 1.07, "r²SCAN": 0.68}, {"member": "In_Zn–Sn_Zn", "note": "Its own record has further notes. HSE06's, DD-r²SCAN's, HISS's and r²SCAN's rest on an extended curve.", "HSE06": 0.64, "DD-r²SCAN": 0.72, "HISS": 0.9}]}, {"quantity": "the classical barrier to capturing an electron, in eV, where the level is in the gap and the curves give one under 2.5", "methods_and_checks": ["DFT, in supercells of 120 to 224 sites, with the screened hybrid HSE06, r²SCAN with 1/ε∞ of exact exchange (DD-r²SCAN), the middle-range hybrid HISS and plain r²SCAN. Each has its own band edges and its own curves, along the line between the two charges' minima. A small v is a vacancy. These missed their lab check: half of 16 in HSE06 were 0.12 to 2.3 eV where the measured activation energy is under 0.09, so a high one doesn't show that the real capture is slow."], "members": [{"member": "In_Zn–v_O", "note": "+2 is never the stable charge. Its own record has further notes."}, {"member": "In_Zn–Sn_Zn", "note": "Its own record has further notes. HSE06's, DD-r²SCAN's, HISS's and r²SCAN's rest on an extended curve.", "HSE06": 0.01, "DD-r²SCAN": 0.05, "HISS": 0.02, "r²SCAN": 0.02}]}, {"quantity": "the classical barrier to capturing a hole, in eV, where the level is in the gap and the curves give one under 2.5", "methods_and_checks": ["DFT, in supercells of 120 to 224 sites, with the screened hybrid HSE06, r²SCAN with 1/ε∞ of exact exchange (DD-r²SCAN), the middle-range hybrid HISS and plain r²SCAN. Each has its own band edges and its own curves, along the line between the two charges' minima. A small v is a vacancy. These missed their lab check: half of 16 in HSE06 were 0.12 to 2.3 eV where the measured activation energy is under 0.09, so a high one doesn't show that the real capture is slow."], "members": [{"member": "In_Zn–v_O", "note": "+2 is never the stable charge. Its own record has further notes. DD-r²SCAN's rests on an extended curve.", "HSE06": 0.04, "DD-r²SCAN": 0.0, "HISS": 0.0}, {"member": "In_Zn–Sn_Zn", "note": "Its own record has further notes.", "r²SCAN": 0.06}]}]}